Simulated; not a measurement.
{"formula": "Sr4OBr6", "space_group": "P6_3mc", "property": "dielectric response", "method": {"name": "r²SCAN perturbation theory for the field, and r²SCAN+rVV10 finite displacements for the vibrations, at 0 K", "program": "dft", "known_error": "In our tests against measurements, in r²SCAN, electronic permittivities of main-group and closed-shell compounds were typically 4% too high (65 crystals), and static ones under 20 were 4% off (85, mostly measured at room temperature)."}, "notes": ["The indices and the reflectance, at normal incidence, hold well below the gap and above the vibrations, and the polarisability is by Clausius and Mossotti's relation. A single permittivity is a mean over directions, and the single index and the reflectance follow from the mean electronic permittivity. The principal indices are listed lowest first, and the birefringence is their spread.", "Tensors have x along a and y in the plane of a and b, and a Born tensor is that of the atom at its site's listed position, with a row for each direction of the field. An element's sites are numbered in the structure's order.", "The listed frequencies are harmonic, at Γ and transverse, with each degenerate set given once. Stability away from Γ wasn't calculated.", "The static permittivity is for a cell that keeps its shape, so it leaves out any part from a piezoelectric strain.", "The remaining notes are on the crystal's structure and ground state.", "The gap of a halide in r²SCAN+rVV10 is typically 25 to 35% too narrow, by our tests."], "values": {"static_permittivity": 8.09, "electronic_permittivity": 3.31, "ionic_permittivity": 4.78, "refractive_index": 1.82, "principal_refractive_indices": [1.817, 1.817, 1.825], "birefringence": 0.008, "reflectance_below_the_gap": 0.085, "electronic_polarisability_Å3_per_formula_unit": 32.7, "static_permittivity_tensor": [[8.21, 0, 0], [0, 8.21, 0], [0, 0, 7.84]], "electronic_permittivity_tensor": [[3.3, 0, 0], [0, 3.3, 0], [0, 0, 3.33]], "born_charges_e": [{"site": "Sr1", "mean": 2.5, "tensor": [[2.33, 0, 0], [0, 2.33, 0], [0, 0, 2.85]]}, {"site": "Sr2", "mean": 2.47, "tensor": [[2.48, 0.03, -0.11], [0.03, 2.51, 0.06], [-0.1, 0.06, 2.43]]}, {"site": "O", "mean": -2.48, "tensor": [[-2.47, 0, 0], [0, -2.47, 0], [0, 0, -2.5]]}, {"site": "Br1", "mean": -1.22, "tensor": [[-1.13, -0.22, -0.12], [-0.22, -1.39, 0.07], [-0.11, 0.06, -1.15]]}, {"site": "Br2", "mean": -1.26, "tensor": [[-1.24, 0.09, -0.05], [0.09, -1.14, 0.03], [-0.06, 0.04, -1.4]]}], "infrared_active_frequencies_cm-1": [63, 64, 82, 89, 98, 102, 105, 110, 118, 120, 125, 126, 145, 146, 190, 362, 363], "permittivity_that_each_adds": [0.18, 0.17, 0.21, 0.18, 0.02, 0.37, 1.24, 0.21, 0.05, 0.8, 0.32, 0.24, 0.08, 0.16, 0.0, 0.19, 0.36], "other_optical_frequencies_cm-1": [50, 61, 63, 69, 71, 71, 74, 74, 79, 90, 90, 94, 101, 113, 120, 131, 132, 135, 137, 145, 149, 157, 197, 364, 368], "highest_polar_longitudinal_frequency_cm-1": 396}, "structure": {"cell": {"a": 9.835, "c": 7.522}, "sites": [["Sr", "2b", "1/3", "2/3", 0], ["Sr", "6c", 0.2002, 0.7998, 0.4135], ["O", "2b", "1/3", "2/3", 0.3138], ["Br", "6c", 0.1372, 0.8628, 0.027], ["Br", "6c", 0.4665, 0.5335, 0.7096]], "relaxed_in": "r²SCAN+rVV10", "starting_structure": "a calculated one from the Materials Project"}, "ground_state": {"method": "r²SCAN+rVV10", "program": "dft", "energy_above_hull_meV_per_atom": 0, "magnetic_order": "none"}, "notes_on_the_results": {"notes": ["Of the 4.78 that the ions add to the mean permittivity, 1.24 comes from the vibration at 105 cm⁻¹ (kinetic energy 64% Br and 35% Sr) and 0.80 from that at 120 cm⁻¹ (51% Br and 47% Sr). The lowest vibration that adds 0.1 or more is at 63 cm⁻¹ (86% Br and 14% Sr), and adds 0.18. The polar vibrations' mean frequency, weighted by what each adds and taken over inverse squares, is 107 cm⁻¹.", "The lowest optical vibration's kinetic energy is 54% Sr and 46% Br, and the highest one's 95% O."]}, "run_times": {"this_property": ["r²SCAN+rVV10 finite-difference Γ-point phonons with their ground state (22 atoms, 3×3×3 k-mesh): 1.8 min on 16 vCPUs (AMD EPYC).", "r²SCAN DFPT permittivity and Born charges with their ground state (22 atoms, 3×3×3 k-mesh, further k-points of its own for the field's response): 27 s on 16 vCPUs (AMD EPYC).", "Together these used 37 vCPU-minutes."]}}